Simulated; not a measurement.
{"formula": "CsEr3Se5", "space_group": "Pnma", "property": "effective masses", "method": {"name": "r²SCAN+rVV10 without spin–orbit coupling or phonons, as the bare bands' conductivity masses, averaged over each edge's carriers at 300 K", "program": "Our DFT code and BoltzTraP2 26.3.1", "known_error": "We have no test with 4f electrons in the core, and in our tests against HSE06 with spin–orbit coupling, r²SCAN's mean masses were 8% off for the electrons of 12 semiconductors and 13% off for the holes of nine, which were mostly too light."}, "notes": ["A carrier's mass is the harmonic mean over directions.", "The distance to the next band is the least at one k-point, among the states within 0.1 eV of the edge.", "Real 4f levels, which are left out, can lie within the gap, and then take the place of a band edge.", "The remaining notes are on the crystal's structure and ground state.", "Er is calculated as trivalent, with its 4f electrons held in the core, so their moment and levels are left out. Its PAW file is pslibrary's, regenerated with an added f projector that was set by agreement with VASP.", "The gap in r²SCAN+rVV10 is typically 20 to 30% too narrow, by our tests."], "values": {"electron_mass_mₑ": 0.47, "electron_masses_by_direction_mₑ": {"along b": 0.25, "along c": 0.43, "along a": 13}, "electron_density_of_states_mass_mₑ": 0.81, "effective_density_of_conduction_states_at_300_K_per_cm3": 1.8e+19, "conduction_bottom_at": "Γ", "distance_to_the_next_conduction_band_eV": 0.0, "hole_mass_mₑ": 1.0, "hole_masses_by_direction_mₑ": {"along a": 0.75, "along b": 0.85, "along c": 2.2}, "hole_density_of_states_mass_mₑ": 1.8, "effective_density_of_valence_states_at_300_K_per_cm3": 6e+19, "valence_top_at": "Γ", "distance_to_the_next_valence_band_eV": 0.0}, "structure": {"cell": {"a": 22.037, "b": 4.072, "c": 12.056}, "sites": [["Cs", "4c", 0.0888, 0.25, 0.1399], ["Er", "4c", 0.1761, 0.25, 0.7971], ["Er", "4c", 0.1963, 0.25, 0.4528], ["Er", "4c", 0.446, 0.25, 0.1098], ["Se", "4c", 0.0488, 0.25, 0.7702], ["Se", "4c", 0.0682, 0.25, 0.4459], ["Se", "4c", 0.303, 0.25, 0.7985], ["Se", "4c", 0.3163, 0.25, 0.124], ["Se", "4c", 0.3228, 0.25, 0.4524]], "relaxed_in": "r²SCAN+rVV10", "starting_structure": "a calculated one from the Materials Project"}, "ground_state": {"method": "r²SCAN+rVV10", "program": "our DFT code", "energy_above_hull_meV_per_atom": 0, "magnetic_order_without_4f_moments": "none"}, "run_times": {"this_property": ["Our DFT code, r²SCAN+rVV10 single point with band energies, 7 runs (36 atoms, 10 k-points): from 13 s (bands at 1 k-point) to 4.7 min (bands at 320 k-points) on 16 vCPUs (AMD EPYC), summing to 14 min.", "BoltzTraP2, band interpolation and Boltzmann transport (36 atoms, 14 bands, 508 irreducible k-points): 11 s on 4 vCPUs (Intel Xeon).", "Together these used 3.7 vCPU-hours."]}}